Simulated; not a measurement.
{"formula": "Ca2Au4Zn3Ge", "space_group": "P-4m2", "property": "orbital make-up of the electronic states", "method": {"name": "r²SCAN, with Löwdin's projections of the states", "program": "our DFT code", "known_error": "In our tests on 61 crystals, our DFT code and VASP agreed within 0.05 eV on a centre and 1 point on a share nine times in ten, but another choice of orbitals often changes a share by 10 to 60% of itself, and typically moves a centre by 0.1 eV, or by 0.3 for an early metal's d and 0.7 for a metal's p."}, "notes": ["Our DFT code projects the states on free atoms' orbitals, made orthogonal by Löwdin's method, and our own script averages over energy, so counts and shares are approximate.", "A shell's centre is the mean energy of the middle 80% of its filled states, over all its element's atoms, and its marks are the means around their 10% and 90% points. Its count includes its share of the bonds, so a formally empty shell has one too.", "In our tests against measurement (in arXiv:1505.05245 and arXiv:2007.11150), r²SCAN put the d states of Zn and Cd 1.6 to 3.2 eV too high.", "Energies are from the Fermi level, and states are counted down to −12 eV, or −17 for Zn 3d, Ge 4s and Ge 4p. A shell may have gaps between its marks, so its centre is a mean and needn't be a level. Weight in a distant band can pull a mark far out, and the centre too.", "Densities of states are of both spins, and are converged to about 5%, except beside narrow peaks and in dips. Those at the Fermi level are averaged over about 0.1 eV, so beside a steep edge they take in its tail.", "The empty d shell of Ca is projected on for the shares, and not for the counts.", "The d shell of Ca is wide enough to take in part of the neighbours' states, so its weight at the Fermi level can be too high.", "These states are calculated without spin–orbit coupling, which would split Au 5d."], "caution": "Some of these results are doubtful; see the notes after them.", "values": {"filled_shells": {"Au 5d": {"electrons_per_atom": 9.8, "centre_eV": -5.02, "lower_mark_eV": -6.6, "upper_mark_eV": -3.8}, "Zn 3d": {"electrons_per_atom": 10.0, "centre_eV": -7.62, "lower_mark_eV": -7.8, "upper_mark_eV": -6.5}, "Ge 4s": {"electrons_per_atom": 1.7, "centre_eV": -8.67, "lower_mark_eV": -10.6, "upper_mark_eV": -2.7}, "Ge 4p": {"electrons_per_atom": 3.6, "centre_eV": -3.27, "lower_mark_eV": -6.9, "upper_mark_eV": -0.5}}, "states_at_the_fermi_level_per_eV_per_atom": 0.37, "mean_states_per_eV_per_atom_in_ranges_from_the_fermi_level": {"−1.5 to 0 eV": 0.35, "−0.3 to 0 eV": 0.32, "0 to 0.3 eV": 0.4, "0 to 1.5 eV": 0.4}, "shares_at_the_fermi_level_percent": {"Ca 3d": 24, "Ge 4p": 13, "Au 5d": 7, "Ge 4s": 1, "Zn 3d": 1, "the rest": 54}, "states_at_the_fermi_level_per_eV_per_atom_of_its_element": {"Ca 3d": 0.45, "Au 5d": 0.068, "Zn 3d": 0.007, "Ge 4s": 0.043, "Ge 4p": 0.47}}, "structure": {"cell": {"a": 4.394, "c": 10.45}, "sites": [["Ca", "2g", 0, 0.5, 0.2517], ["Au", "1a", 0, 0, 0], ["Au", "1b", 0.5, 0.5, 0], ["Au", "2g", 0, 0.5, 0.6328], ["Zn", "1c", 0.5, 0.5, 0.5], ["Zn", "2g", 0, 0.5, 0.8711], ["Ge", "1d", 0, 0, 0.5]], "relaxed_in": "r²SCAN", "starting_structure": "a calculated one from the Alexandria database"}, "ground_state": {"method": "r²SCAN", "program": "our DFT code", "energy_above_hull_meV_per_atom": 62, "magnetic_order": "none"}, "notes_on_the_results": {"notes": ["Within 1.5 eV of the Fermi level the density of states, per eV and atom and averaged over about 0.1 eV, is highest (0.44) at +1.00 eV. Within 1.5 eV of the Fermi level it is lowest (0.31) at −0.15 eV.", "The rest of the states lies in shells that aren't named, such as most elements' outer s, or in no orbital, as between the atoms. At the Fermi level it is so large that the named shells are a poor description. Most metals' empty p shells aren't projected on, so their neighbours' counts and shares take in part of that weight."]}, "run_times": {"this_property": ["Our DFT code, r²SCAN single point with density of states, 2 runs (10 atoms, 256 k-points, 1,575-point k-mesh for the density of states): 47 to 52 s each on 16 vCPUs (Intel Xeon).", "Of these, the runs added for the analysis of the shells (methods run: r²SCAN) used 13 vCPU-minutes.", "Of these, the runs added for the analysis of the Fermi level (methods run: r²SCAN) used 14 vCPU-minutes.", "A calculation may also rest on runs that weren't added for it."]}}